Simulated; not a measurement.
{"formula": "LiCuO", "space_group": "I4/mmm", "property": "point defect", "of": {"defect": "interstitial H"}, "method": {"name": "DD-RSH-CAM supercell at one k-point, with the atoms held where r²SCAN left them after a search in PBEsol, and corrected for its size", "program": "VASP 6.6.1, with our DFT code for the band gap and the permittivities, and pydefect 0.10.1 for the correction", "known_error": "Hydrogen's levels were 0.13 eV from measured ones on average in eight semiconductors."}, "notes": ["Charges from +1 to −1 were calculated, in a supercell of 96 atoms whose images lie 11.4 Å apart. There, at one mean-value k-point, away from Γ, VASP relaxed ten defect structures with PBEsol, and then, with r²SCAN, the best at each charge that the defect held. A relaxation stops, often at its first step in the second functional, once it is predicted to gain under 4 meV more in the first or 8 meV in the second, and that gain is counted. One that runs out of steps may have up to 50 meV left. The size correction (after Kumagai and Oba) uses a static permittivity of 6.4 to 8.6 by axis.", "Only its likeliest places were calculated, so a lower one may have been missed. Only the nearest neighbours are listed, so longer bonds may be left out.", "The remaining notes are on the crystal's structure and ground state.", "r²SCAN puts Cu's and Ag's filled d levels too high, so such a compound's gap is typically 0.8 to 1.5 eV too narrow, and can close."], "structure": {"cell": {"a": 8.394, "c": 3.824}, "sites": [["Li", "8i", 0.3518, 0, 0], ["Cu", "8h", 0.3412, 0.3412, 0], ["O", "8j", 0.1904, 0.5, 0]], "relaxed_in": "r²SCAN", "starting_structure": "a measured one from the Crystallography Open Database"}, "values": {"host_band_gap_eV": 3.09, "stable_charges": [0, -1], "transition_levels": [{"charges": "0/-1", "above_valence_band_eV": 2.32, "below_conduction_band_eV": 0.78}]}, "ground_state": {"method": "r²SCAN", "program": "our DFT code", "energy_above_hull_meV_per_atom": 0, "magnetic_order": "none"}, "notes_on_the_results": {"notes": ["VASP then ran DD-RSH-CAM on three of the defect's structures and on the perfect cell, with the atoms held. Those are the states that were stable in r²SCAN or might become so, and the hybrid hasn't tested any other charge. The valence-band top is the perfect cell's highest level, moved by r²SCAN's step from its k-point to the true top, and the gap of 3.1 eV is DD-RSH-CAM's by our DFT code. DD-RSH-CAM's share of exact exchange falls from 100% at short range to 18% at long range, which is the inverse of the crystal's electronic permittivity, and is half way between at 0.4 Å. In our tests DD-RSH-CAM gives Cu₂O its measured gap, but makes those of CuCl, CuBr and CuI 0.5 to 0.8 eV too wide.", "As the Fermi level rises through the gap, the defect's charge goes from 0 to −1. (0/−1) lies 2.32 eV above the valence-band top and 0.78 eV below the conduction-band bottom. No positive state was found to be stable in the gap (though the crossing (+1/0) lies only 0.04 eV inside the valence band).", "Counting from the valence-band top, the study from r²SCAN's energies, in HSE06's gap of 2.3 eV, has (+1/0) at 0.63 eV; (0/−1) at 1.61 eV. That puts (+1/0) 1.67 eV and (0/−1) 0.69 eV below HSE06's conduction-band bottom.", "At a charge of 0, with one unpaired electron and 62% of the atoms' spin on two Cu, it has 3 Cu at 1.76 to 1.80 Å and 2 Li at 2.10 Å. At a charge of −1, it has 3 Cu at 1.85 Å and 2 Li at 1.98 Å."]}, "run_times": {"this_property": ["Our DFT code, r²SCAN DFPT permittivity and Born charges with their ground state (12 atoms, 160 k-points, further k-points of its own for the field's response): 12 s on 16 vCPUs (AMD EPYC).", "Our DFT code, RPA@r²SCAN dielectric matrix at one q-point with its ground state (12 atoms, 3 k-points, 1,209 empty bands, 150 eV screening cutoff): 12 s on 16 vCPUs (Intel Xeon).", "Our DFT code, DD-RSH-CAM single point (12 atoms, 192 k-points): 63 s on 16 vCPUs (Intel Xeon).", "Our DFT code, DD-RSH-CAM's screened stand-in single point with band energies (12 atoms, 192 k-points, bands at 2 k-points): 2.0 min on 16 vCPUs (Intel Xeon).", "Our DFT code, r²SCAN single point (12 atoms, 81 k-points): 9 s on 4 vCPUs (AMD EPYC).", "Our DFT code, HSE06 single point with band energies (12 atoms, 192 k-points, bands at 2 k-points): 51 s on 16 vCPUs (AMD EPYC).", "Our DFT code, r²SCAN single point with band energies (12 atoms, 192 k-points, bands at 4 k-points): 8 s on 4 vCPUs (AMD EPYC).", "Our DFT code, r²SCAN DFPT Γ-point phonons, permittivity and Born charges with their ground state (12 atoms, 160 k-points, further k-points of its own for the field's response): 24 s on 16 vCPUs (AMD EPYC).", "pydefect, finite-size charge corrections, 12 runs: 2 to 3 s each on 4 vCPUs (AMD EPYC), summing to 33 s.", "Its runs, timed or not, include those on the perfect crystal, and the semilocal search for the defect's structures."]}}